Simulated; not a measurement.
{"formula": "HfW2O8", "space_group": "P2_13", "property": "infrared spectrum", "method": {"name": "r²SCAN, from the harmonic vibrations at Γ and the Born charges", "program": "dft", "known_error": "In our tests of r²SCAN on 200 measured infrared and Raman lines of 41 crystals, half of the frequencies were within 1.6% and nine in ten within 7%, soft ones worst, but no intensity was compared with a measurement."}, "notes": ["By symmetry, the optical modes are 11A + 11E, seen in Raman spectra alone; and 32T, seen in both Raman and infrared spectra.", "Only a few kinds of bond are examined in naming a mode's motion, so it may also stretch others.", "The lines are at their harmonic, transverse frequencies. Stability away from Γ wasn't calculated. Intensities are areas, averaged over directions and for a mole of the formula as it's written. A relative one has the largest as 100, and is null where symmetry forbids the line. Only the main shares of the kinetic energy are given.", "The values leave out spin–orbit coupling.", "The remaining notes are on the crystal's structure and ground state.", "In a wide-gap oxide of Ti, V, Nb, Ta, Mo or W, the gap in r²SCAN is typically 0 to 15% below the measured edge of absorption, by our tests."], "structure": {"cell": {"a": 9.171}, "sites": [["Hf", "4a", 0.2515, 0.2515, 0.2515], ["W", "4a", 0.5913, 0.5913, 0.5913], ["W", "4a", 0.8509, 0.8509, 0.8509], ["O", "4a", 0.4834, 0.4834, 0.4834], ["O", "4a", 0.7418, 0.7418, 0.7418], ["O", "12b", 0.038, 0.8069, 0.8178], ["O", "12b", 0.0446, 0.3028, 0.188]], "relaxed_in": "r²SCAN", "starting_structure": "a calculated one from the Materials Project"}, "values": {"infrared_active_lines": 32, "strongest_line_cm-1": 756, "its_intensity_km_per_mol": 5601, "total_intensity_km_per_mol": 13150, "highest_polar_longitudinal_frequency_cm-1": 1038, "lines": [{"frequency_cm-1": 39, "symmetry": "T", "relative_intensity": 0, "raman_active": true, "kinetic_energy": "W 48%, Hf 28%, O 24%", "motion": "shifts WO₄ groups"}, {"frequency_cm-1": 40, "symmetry": "E", "relative_intensity": null, "raman_active": true, "kinetic_energy": "W 46%, Hf 27%, O 27%", "motion": "shifts WO₄ groups"}, {"frequency_cm-1": 55, "symmetry": "A", "relative_intensity": null, "raman_active": true, "kinetic_energy": "W 71%, O 21%", "motion": "shifts WO₄ groups"}, {"frequency_cm-1": 64, "symmetry": "T", "relative_intensity": 0, "raman_active": true, "kinetic_energy": "W 61%, O 31%", "motion": "shifts WO₄ groups"}, {"frequency_cm-1": 68, "symmetry": "T", "relative_intensity": 0, "raman_active": true, "kinetic_energy": "O 66%, W 30%"}, {"frequency_cm-1": 73, "symmetry": "A", "relative_intensity": null, "raman_active": true, "kinetic_energy": "W 73%, O 24%", "motion": "shifts WO₄ groups"}, {"frequency_cm-1": 75, "symmetry": "T", "relative_intensity": 0, "raman_active": true, "kinetic_energy": "O 60%, W 31%"}, {"frequency_cm-1": 94, "symmetry": "T", "relative_intensity": 0, "raman_active": true, "kinetic_energy": "W 73%, O 27%", "motion": "shifts WO₄ groups"}, {"frequency_cm-1": 97, "symmetry": "E", "relative_intensity": null, "raman_active": true, "kinetic_energy": "O 57%, W 36%"}, {"frequency_cm-1": 103, "symmetry": "T", "relative_intensity": 0, "raman_active": true, "kinetic_energy": "O 74%, W 18%", "motion": "turns WO₄ groups"}, {"frequency_cm-1": 121, "symmetry": "A", "relative_intensity": null, "raman_active": true, "kinetic_energy": "O 53%, Hf 37%"}, {"frequency_cm-1": 129, "symmetry": "T", "relative_intensity": 0, "raman_active": true, "kinetic_energy": "O 82%", "motion": "turns WO₄ groups"}, {"frequency_cm-1": 143, "symmetry": "E", "relative_intensity": null, "raman_active": true, "kinetic_energy": "O 77%, Hf 20%", "motion": "turns WO₄ groups"}, {"frequency_cm-1": 165, "symmetry": "T", "relative_intensity": 4, "raman_active": true, "kinetic_energy": "O 64%, Hf 27%"}, {"frequency_cm-1": 169, "symmetry": "T", "relative_intensity": 0, "raman_active": true, "kinetic_energy": "O 51%, W 35%"}, {"frequency_cm-1": 170, "symmetry": "E", "relative_intensity": null, "raman_active": true, "kinetic_energy": "W 46%, O 41%", "motion": "shifts WO₄ groups"}, {"frequency_cm-1": 175, "symmetry": "T", "relative_intensity": 8, "raman_active": true, "kinetic_energy": "Hf 43%, W 30%, O 27%"}, {"frequency_cm-1": 180, "symmetry": "T", "relative_intensity": 0, "raman_active": true, "kinetic_energy": "O 62%, Hf 30%"}, {"frequency_cm-1": 196, "symmetry": "T", "relative_intensity": 0, "raman_active": true, "kinetic_energy": "O 47%, Hf 39%"}, {"frequency_cm-1": 209, "symmetry": "A", "relative_intensity": null, "raman_active": true, "kinetic_energy": "O 50%, Hf 46%"}, {"frequency_cm-1": 214, "symmetry": "E", "relative_intensity": null, "raman_active": true, "kinetic_energy": "O 63%, Hf 26%"}, {"frequency_cm-1": 218, "symmetry": "A", "relative_intensity": null, "raman_active": true, "kinetic_energy": "O 97%", "motion": "turns WO₄ groups"}, {"frequency_cm-1": 219, "symmetry": "T", "relative_intensity": 0, "raman_active": true, "kinetic_energy": "O 73%, Hf 17%"}, {"frequency_cm-1": 239, "symmetry": "T", "relative_intensity": 7, "raman_active": true, "kinetic_energy": "O 71%, Hf 17%"}, {"frequency_cm-1": 286, "symmetry": "A", "relative_intensity": null, "raman_active": true, "kinetic_energy": "O 87%", "motion": "bends WO₄ groups"}, {"frequency_cm-1": 287, "symmetry": "T", "relative_intensity": 1, "raman_active": true, "kinetic_energy": "O 65%, W 32%", "motion": "bends WO₄ groups"}, {"frequency_cm-1": 287, "symmetry": "E", "relative_intensity": null, "raman_active": true, "kinetic_energy": "O 83%, W 16%", "motion": "bends WO₄ groups"}, {"frequency_cm-1": 295, "symmetry": "T", "relative_intensity": 0, "raman_active": true, "kinetic_energy": "O 94%", "motion": "bends WO₄ groups"}, {"frequency_cm-1": 300, "symmetry": "T", "relative_intensity": 0, "raman_active": true, "kinetic_energy": "O 83%, W 16%", "motion": "bends WO₄ groups"}, {"frequency_cm-1": 306, "symmetry": "T", "relative_intensity": 0, "raman_active": true, "kinetic_energy": "O 84%", "motion": "bends WO₄ groups"}, {"frequency_cm-1": 310, "symmetry": "E", "relative_intensity": null, "raman_active": true, "kinetic_energy": "O 89%", "motion": "bends WO₄ groups"}, {"frequency_cm-1": 321, "symmetry": "T", "relative_intensity": 5, "raman_active": true, "kinetic_energy": "O 85%", "motion": "bends WO₄ groups"}, {"frequency_cm-1": 331, "symmetry": "E", "relative_intensity": null, "raman_active": true, "kinetic_energy": "O 85%", "motion": "bends WO₄ groups"}, {"frequency_cm-1": 335, "symmetry": "T", "relative_intensity": 1, "raman_active": true, "kinetic_energy": "O 88%", "motion": "bends WO₄ groups"}, {"frequency_cm-1": 341, "symmetry": "T", "relative_intensity": 0, "raman_active": true, "kinetic_energy": "O 93%", "motion": "bends WO₄ groups"}, {"frequency_cm-1": 351, "symmetry": "A", "relative_intensity": null, "raman_active": true, "kinetic_energy": "O 87%", "motion": "bends WO₄ groups"}, {"frequency_cm-1": 362, "symmetry": "T", "relative_intensity": 7, "raman_active": true, "kinetic_energy": "O 93%", "motion": "bends WO₄ groups"}, {"frequency_cm-1": 384, "symmetry": "T", "relative_intensity": 0, "raman_active": true, "kinetic_energy": "O 98%", "motion": "bends WO₄ groups"}, {"frequency_cm-1": 389, "symmetry": "E", "relative_intensity": null, "raman_active": true, "kinetic_energy": "O 99%", "motion": "bends WO₄ groups"}, {"frequency_cm-1": 393, "symmetry": "T", "relative_intensity": 2, "raman_active": true, "kinetic_energy": "O 98%", "motion": "bends WO₄ groups"}, {"frequency_cm-1": 756, "symmetry": "T", "relative_intensity": 100, "raman_active": true, "kinetic_energy": "O 90%", "motion": "stretches W–O antisymmetrically"}, {"frequency_cm-1": 760, "symmetry": "E", "relative_intensity": null, "raman_active": true, "kinetic_energy": "O 90%", "motion": "stretches W–O antisymmetrically"}, {"frequency_cm-1": 771, "symmetry": "T", "relative_intensity": 40, "raman_active": true, "kinetic_energy": "O 89%", "motion": "stretches W–O antisymmetrically"}, {"frequency_cm-1": 811, "symmetry": "E", "relative_intensity": null, "raman_active": true, "kinetic_energy": "O 90%", "motion": "stretches W–O antisymmetrically"}, {"frequency_cm-1": 812, "symmetry": "T", "relative_intensity": 30, "raman_active": true, "kinetic_energy": "O 90%", "motion": "stretches W–O antisymmetrically"}, {"frequency_cm-1": 871, "symmetry": "A", "relative_intensity": null, "raman_active": true, "kinetic_energy": "O 92%", "motion": "stretches W–O"}, {"frequency_cm-1": 878, "symmetry": "T", "relative_intensity": 11, "raman_active": true, "kinetic_energy": "O 91%", "motion": "stretches W–O"}, {"frequency_cm-1": 915, "symmetry": "T", "relative_intensity": 13, "raman_active": true, "kinetic_energy": "O 92%", "motion": "stretches W–O antisymmetrically"}, {"frequency_cm-1": 941, "symmetry": "A", "relative_intensity": null, "raman_active": true, "kinetic_energy": "O 92%", "motion": "stretches W–O antisymmetrically"}, {"frequency_cm-1": 1009, "symmetry": "T", "relative_intensity": 1, "raman_active": true, "kinetic_energy": "O 94%", "motion": "stretches W–O"}, {"frequency_cm-1": 1024, "symmetry": "T", "relative_intensity": 0, "raman_active": true, "kinetic_energy": "O 98%", "motion": "stretches W–O"}, {"frequency_cm-1": 1037, "symmetry": "A", "relative_intensity": null, "raman_active": true, "kinetic_energy": "O 97%", "motion": "stretches W–O"}, {"frequency_cm-1": 1038, "symmetry": "T", "relative_intensity": 0, "raman_active": true, "kinetic_energy": "O 97%", "motion": "stretches W–O"}, {"frequency_cm-1": 1042, "symmetry": "A", "relative_intensity": null, "raman_active": true, "kinetic_energy": "O 100%", "motion": "stretches W–O symmetrically"}]}, "ground_state": {"method": "r²SCAN", "program": "dft", "energy_above_hull_meV_per_atom": 40, "magnetic_order": "none"}, "notes_on_the_results": {"notes": ["The Born charges, as means over directions and each element's atoms, are 7.03 for Hf, 4.75 for W and −2.07 for O. A line's dipole needn't follow from the mean Born charges, since their principal values run from −5.37 to −0.56 for O. A flat surface's strongest phonon polariton, at which the permittivity is −1, lies at 949 cm⁻¹."]}, "run_times": {"this_property": ["r²SCAN DFPT Γ-point phonons, permittivity and Born charges with their ground state (44 atoms, 3×3×3 k-mesh, further k-points of its own for the field's response): 4.9 min on 16 vCPUs (AMD EPYC)."]}}